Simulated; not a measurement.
{"formula": "La6AuIn3", "space_group": "Pnnm", "property": "orbital make-up of the electronic states", "method": {"name": "r²SCAN, with Löwdin's projections of the states", "program": "our DFT code", "known_error": "In our tests on 61 crystals, our DFT code and VASP agreed within 0.05 eV on a centre and 1 point on a share nine times in ten, but another choice of orbitals often changes a share by 10 to 60% of itself, and typically moves a centre by 0.1 eV, or by 0.3 for an early metal's d and 0.7 for a metal's p."}, "notes": ["Our DFT code projects the states on free atoms' orbitals, made orthogonal by Löwdin's method, and our own script averages over energy, so counts and shares are approximate.", "A shell's centre is the mean energy of the middle 80% of its filled states, over all its element's atoms, and its marks are the means around their 10% and 90% points. Its count includes its share of the bonds, so a formally empty shell has one too.", "Energies are from the Fermi level, and states are counted down to −12 eV, or −17 for La 5d, In 5s and In 5p. A shell may have gaps between its marks, so its centre is a mean and needn't be a level. Weight in a distant band can pull a mark far out, and the centre too.", "Densities of states are of both spins, and are converged to about 5%, except beside narrow peaks and in dips. Those at the Fermi level are averaged over about 0.1 eV, so beside a steep edge they take in its tail.", "The rest of the states lies in shells that aren't named, such as most elements' outer s, or in no orbital, as between the atoms. Most metals' empty p shells aren't projected on, so their neighbours' counts and shares take in part of that weight.", "The d shell of La is wide enough to take in part of the neighbours' states, so its weight in the filled states and at the Fermi level can be too high.", "The f shell of La is empty in the free atom, so its count is mixed in from other states, and its weight in the filled states and at the Fermi level depends much on the projection.", "These states are calculated without spin–orbit coupling, which would split Au 5d and In 5p."], "structure": {"cell": {"a": 9.734, "b": 11.862, "c": 5.635}, "sites": [["La", "4g", -0.0001, 0.2395, 0], ["La", "4g", 0.3298, 0.9481, 0], ["La", "4g", 0.3372, 0.559, 0], ["Au", "2a", 0, 0, 0], ["In", "2c", 0, 0.5, 0], ["In", "4g", 0.3334, 0.2514, 0]], "relaxed_in": "r²SCAN", "starting_structure": "a calculated one from the Alexandria database"}, "values": {"filled_shells": {"La 5d": {"electrons_per_atom": 2.2, "centre_eV": -1.52, "lower_mark_eV": -5.0, "upper_mark_eV": -0.3}, "La 4f": {"electrons_per_atom": 0.1, "centre_eV": -1.04, "lower_mark_eV": -4.6, "upper_mark_eV": -0.1}, "Au 5d": {"electrons_per_atom": 9.4, "centre_eV": -5.21, "lower_mark_eV": -5.4, "upper_mark_eV": -4.9}, "In 5s": {"electrons_per_atom": 1.2, "centre_eV": -5.15, "lower_mark_eV": -5.9, "upper_mark_eV": -4.1}, "In 5p": {"electrons_per_atom": 2.1, "centre_eV": -1.18, "lower_mark_eV": -2.2, "upper_mark_eV": -0.3}}, "states_at_the_fermi_level_per_eV_per_atom": 0.63, "mean_states_per_eV_per_atom_in_ranges_from_the_fermi_level": {"−1.5 to 0 eV": 1.01, "−0.3 to 0 eV": 0.88, "0 to 0.3 eV": 0.68, "0 to 1.5 eV": 1.28}, "shares_at_the_fermi_level_percent": {"La 5d": 58, "In 5p": 24, "La 4f": 10, "In 5s": 1, "Au 5d": 1, "the rest": 7}, "states_at_the_fermi_level_per_eV_per_atom_of_its_element": {"La 5d": 0.61, "La 4f": 0.1, "Au 5d": 0.038, "In 5s": 0.015, "In 5p": 0.5}}, "ground_state": {"method": "r²SCAN", "program": "our DFT code", "energy_above_hull_meV_per_atom": 84, "magnetic_order": "none"}, "notes_on_the_results": {"notes": ["Within 1.5 eV of the Fermi level the density of states, per eV and atom and averaged over about 0.1 eV, is highest (3.39) at the upper end of that range. Within 1.5 eV of the Fermi level it is lowest (0.58) at the lower end of that range."]}, "run_times": {"this_property": ["Our DFT code, r²SCAN single point with density of states (20 atoms, 84 k-points, 504-point k-mesh for the density of states): 2.9 min on 16 vCPUs (Intel Xeon)."]}}